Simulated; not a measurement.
{"formula": "ScB12", "space_group": "Fm-3m", "property": "dilute substitutional solute", "of": {"solute": "Sb"}, "method": {"name": "r²SCAN supercell, relaxed in a fixed cell and corrected for its strain", "program": "dft", "known_error": "In pure non-magnetic metals, plain r²SCAN missed 22 measured heats of solution by 0.13 eV on average and up to 0.5, 32 changes of volume by 0.6 Å³ and up to 3.8, with transition metals' the worst, and 18 bindings with a vacancy by 0.07 eV and up to 0.2, and all three heats at saturation were 0.3 to 0.7 eV too high; no compound was checked."}, "notes": ["One atom of Sb took the place of one of Sc or B in a supercell of 104 atoms that repeats every 10.5 Å, and the atoms were relaxed in the fixed cell. Each of two unlike sites was calculated.", "Only the kinds of vacancy beside the solute were calculated, and the host's commonest may be another."], "caution": "Some of these results are doubtful; see the notes after them.", "structure": {"cell": {"a": 7.4}, "sites": [["Sc", "4a", 0, 0, 0], ["B", "48i", 0.5, 0.1693, 0.1693]], "relaxed_in": "r²SCAN", "starting_structure": "a measured one from the Crystallography Open Database"}, "values": {"replaces": "Sc", "heat_of_solution_from_its_element_eV": 4.15, "chemical_potential_of_the_replaced_atom_for_that_heat_from_its_element_eV": -2.95, "heat_of_solution_at_saturation_eV": 4.15, "change_of_volume_Å3_per_solute_atom": 6.1, "strongest_binding_with_a_neighbouring_vacancy_eV": 0.72, "that_vacancy_is_of": "B"}, "ground_state": {"method": "r²SCAN", "program": "dft", "energy_above_hull_meV_per_atom": 0, "magnetic_order": "none"}, "notes_on_the_results": {"notes": ["Its heat of solution on Sc is 4.15 eV, counted from rhombohedral Sb (space group R-3m). That is for the growth of the host that favours the solute most, with a chemical potential, counted from the element at 0 K, of −2.95 eV for Sc, in equilibrium with elemental B. The heat would be 5.37 eV on B, in the growth that favours each. So those differences needn't be site preferences. The Sb prefers the site of Sc to that of B by 1.25 eV where the host is grown poorest in Sc, and the site of Sc to that of B by 0.94 eV where it is poorest in B. None of the compounds of Sb that were calculated would form first in that growth, so the heat at saturation is the same. The higher the heat at saturation, the less dissolves.", "With the Sb on Sc, relaxing moves the nearest atoms: 24 B by 0.03 Å outwards. The Sb stays on the site, and as nearest neighbours has 24 B at 2.78 Å. By the cell's stress and the host's bulk modulus, each atom of Sb would swell the crystal by 6.1 Å³, or 79% of a mean atom's volume. For the fixed cell's strain, 0.02 eV has been taken off its energy there. For a large misfit, larger cells changed the heats by up to 0.2 eV in our three tests, and may change them by more. This state has no moments, and no run started with one on the solute.", "On B the Sb would change the volume by +13.1 Å³, and has 5 B at 2.05 to 2.19 Å.", "Its binding energy with a vacancy of B at 2.75 Å is 0.72 eV, so they attract. There the Sb, which is on Sc, moves 0.67 Å towards the empty site, which is 24% of the way. That is counted from the solute and the vacancy in cells of their own, with every cell corrected for its strain. The binding of 0.72 eV is counted from cells with net moments of 0.7 μB for the pair, 0.4 for the lone vacancy and 0.0 for the lone Sb, which the real crystal may lack. In the cell that gives the binding of 0.72 eV, one Sc lies 5.1 Å away, about as far as the supercell reaches, yet its bond to one B, which is 4.1 Å from the defect, goes from 2.96 to 3.19 Å. So the distortion may be that of the defect and its copies together, and a lone one's may differ.", "No site between the atoms was calculated. Each cell was relaxed again after the Sb, or a lone vacancy's neighbour, had been pushed 0.3 Å off its place, so that no symmetry could hold it. That lowered the cell's energy by 0.36 eV for the lone Sb on B and 0.11 eV for the lone vacancy of B, and the results above are for those forms. A lower form may still have been missed. Zero-point motion and the entropy of vibrations are left out."]}, "run_times": {"this_property": ["Choice of a supercell: 2 s on 16 vCPUs (AMD EPYC).", "r²SCAN single point, 3 runs (13 atoms, 12×12×12 k-mesh): 8 to 10 s each on 4 vCPUs (AMD EPYC), summing to 27 s.", "r²SCAN single point, 17 runs: from 15 s (104 atoms, 3×3×3 k-mesh, spin-polarised) to 7.9 min (103 atoms, 6×6×6 k-mesh, spin-polarised) on 16 vCPUs (AMD EPYC), summing to 40 min.", "r²SCAN relaxation in a fixed cell, 16 runs (3×3×3 k-mesh): from 11 s (104 atoms, 4 steps) to 2.6 min (103 atoms, spin-polarised, 8 steps) on 16 vCPUs (AMD EPYC), summing to 16 min.", "Together these used 15 vCPU-hours.", "Its runs, timed or not, include those on the perfect crystal, but not any shared ones behind its elements' energies and its competing phases."]}}